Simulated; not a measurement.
{"formula": "LaCo2GeN", "space_group": "Cmcm", "property": "relaxed structure and formation energy", "method": {"name": "r²SCAN", "program": "dft", "known_error": "On magnetic metals in our tests, it missed measured formation enthalpies by 0.08 eV per atom and volumes by 2% on average. Its competing phases and elements may have used any of our builds. Put on one zero, their energies agreed within 0.13 meV per atom in nine of ten, but about one magnetic run in fifty ended in another state."}, "notes": ["A learned potential took the relaxation's first steps, and DFT finished it. No distortion of lower symmetry was looked for, except any that an order of spins or orbitals brings, so the crystal may be unstable against one.", "The hull is built from a list of measured and predicted phases of these elements, in the same method. Most of those were relaxed by a learned potential and then loosely by DFT, which in a few left the potential's cell as it was.", "In our tests the cohesive energies of 22 transition metals missed by 0.4 eV per atom on average, and a compound carries its elements' errors in proportion.", "The states at the Fermi level are averaged over about 0.1 eV.", "Our list of phases has no other structure of this formula, so none was compared.", "r²SCAN can give a metal moments that are too large, or that the real one lacks, and can choose the wrong order.", "r²SCAN puts the magnetic metals Cr, Fe and Co too low in energy beside many of their compounds, so this crystal's energy above the hull may be too high."], "caution": "Some of these results are doubtful; see the notes after them.", "values": {"formation_energy_eV_per_atom": -0.629, "energy_above_hull_meV_per_atom": 61, "cohesive_energy_eV_per_atom": 5.04, "band_gap_eV": 0.0, "states_at_fermi_level_per_eV_per_atom": 0.5, "unenhanced_sommerfeld_coefficient_mJ_per_K2_per_mol_of_atoms": 1.18, "density_g_per_cm3": 7.73, "volume_Å3_per_atom": 14.76, "magnetic_order": "antiferromagnetic", "kind_of_order_is_decided_in_this_method": true, "net_moment_μB_per_formula_unit": 0.0, "dimensions_of_bonding": 3, "is_polar": false, "nearest_neighbours_Å": {"Co–N": 1.83, "Co–Ge": 2.45, "La–N": 2.65}, "neighbours": {"La": "4 N at 2.65 Å, 3 Ge (1 at 3.10 and 2 at 3.12 Å), 10 Co (4 at 3.11, 4 at 3.32 and 2 at 3.46 Å) and 2 La at 3.64 Å", "Co": "1 N at 1.83 Å, 3 Ge (2 at 2.45 and 1 at 2.47 Å), 3 Co (1 at 2.64 and 2 at 2.88 Å) and 4 La (2 at 3.11 and 2 at 3.32 Å)", "Ge": "6 Co (4 at 2.45 and 2 at 2.47 Å) and 3 La (1 at 3.10 and 2 at 3.12 Å)", "N": "2 Co at 1.83 Å (180° apart) and 4 La at 2.65 Å [NCo₂La₄ octahedron, angles 86 to 94°]"}, "shortest_distances_of_other_pairs_Å": {"Ge–Ge": 3.85}, "lowest_mixture_of_other_formulas": [{"formula": "LaCoGeN", "space_group": "P4/nmm", "share_of_atoms": 0.8, "formation_energy_eV_per_atom": -0.863, "structure_is_from": "Alexandria"}, {"formula": "Co", "share_of_atoms": 0.2}], "energy_above_that_mixture_meV_per_atom": 61}, "structure": {"cell": {"a": 3.849, "b": 11.12, "c": 6.896}, "sites": [["La", "4c", 0, 0.4478, 0.25], ["Co", "8f", 0, 0.1606, 0.0586], ["Ge", "4c", 0, 0.7264, 0.25], ["N", "4a", 0, 0, 0]], "relaxed_in": "r²SCAN", "before_relaxation": {"source": "a calculated one from the Alexandria database", "space_group": "Cmcm", "cell": {"a": 3.833, "b": 11.046, "c": 6.942}, "sites": [["La", "4c", 0, 0.4507, 0.25], ["Co", "8f", 0, 0.1599, 0.0553], ["Ge", "4c", 0, 0.7273, 0.25], ["N", "4a", 0, 0, 0]]}}, "notes_on_the_results": {"notes": ["Through its 4 N, La shares edges with 4 La, and corners with 4 La (La–N–La 180°). That count leaves out Co and Ge.", "The formation energy is relative to double hcp La, ferromagnetic fcc Co (lower in r²SCAN than its usual form), diamond Ge and N₂ molecules.", "The relaxed crystal is itself among the listed phases, one from Alexandria.", "In its magnetic order, a distortion shifts atoms by up to 0.01 Å, which is averaged out in the structure that is given."]}, "run_times": {"relaxation_and_ground_state": ["The learned potential PET-OMat, first guess at the structure, which DFT may not use (10 atoms): 10 s on 4 vCPUs (AMD EPYC).", "r²SCAN single point, 9 runs: from 12 s (10 atoms, 72 k-points, spin-polarised) to 2.0 min (20 atoms, 400 k-points, spin-polarised) on 4 vCPUs, summing to 6.3 min.", "r²SCAN single point, 11 runs (spin-polarised, light settings): from 10 s (10 atoms, 240 k-points) to 19 s (20 atoms, 150 k-points) on 16 vCPUs (AMD EPYC), summing to 2.9 min.", "r²SCAN relaxation, 7 runs (spin-polarised): from 18 s (10 atoms, 300 k-points, 6 steps) to 50 s (10 atoms, 300 k-points, 7 steps) on 16 vCPUs, summing to 4.3 min.", "r²SCAN single point with band energies (20 atoms, 400 k-points, bands at 224 k-points, spin-polarised): 1.8 min on 16 vCPUs (Intel Xeon).", "Together these used 2.8 vCPU-hours."]}}